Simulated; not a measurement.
{"formula": "Sr2CoTaO6", "space_group": "Fm-3m", "property": "doping limits", "method": {"name": "r²SCAN supercells of the charged native defects, at one k-point, corrected for their size, and set against HSE06's band edges", "program": "VASP 6.6.1, with our DFT code for the band edges and the permittivity, and pydefect 0.10.1 for the correction", "known_error": "Where two crystals' limits differed by 0.75 eV or more, the one with the lower value had reached the higher measured carrier density in 26 of 26 p-type pairs, mostly against three oxides, and 36 of 47 n-type ones, and in wide gaps the limits can be too hopeful by 0.7 eV or more."}, "notes": ["A limit is the Fermi level at which the first of these native defects costs nothing, and says nothing of whether a dopant dissolves or is shallow.", "The remaining notes are on the crystal's structure and ground state.", "The gap in r²SCAN is typically 20 to 30% too narrow, by our tests."], "values": {"host_band_gap_eV": 3.98, "p_type_limit_above_valence_band_eV": 1.61, "n_type_limit_below_conduction_band_eV": 0.79, "growth_for_these_limits": "the best for each doping"}, "structure": {"cell": {"a": 7.765}, "sites": [["Sr", "8c", 0.25, 0.25, 0.25], ["Co", "4a", 0, 0, 0], ["Ta", "4b", 0.5, 0.5, 0.5], ["O", "24e", 0.2461, 0, 0]], "relaxed_in": "r²SCAN", "starting_structure": "a calculated one from the Open Quantum Materials Database"}, "ground_state": {"method": "r²SCAN", "program": "our DFT code", "energy_above_hull_meV_per_atom": 0, "magnetic_order": "none"}, "notes_on_the_results": {"notes": ["The limits are from vacancies of Sr, Co, Ta and O; interstitial Sr, Co, Ta and O; the antisites O on Sr, O on Co, O on Ta, Sr on O, Co on O, Co on Sr, Ta on O, Ta on Sr, Ta on Co, Sr on Ta and Co on Ta. Net charges are in brackets, with any spin. With its electrons paired, each is taken at its usual charges, or, if it has none, at growing charges of both signs, up to one that is too great for it, and beyond 4 only as far as its ions' full charges lead. Unpaired electrons are tried where one of those states has a level for them. A listed state needn't be the defect's stable one anywhere in the gap, and at a high charge may include carriers that the host traps beside it. High spins are tried on an added Co atom, but seldom on those around a defect. The supercell has 60 atoms, and its images lie 9.5 Å apart. There, at one mean-value k-point, away from Γ, VASP relaxed 125 defect structures with PBEsol, and then, with r²SCAN, each defect's best at each charge that it held. A relaxation stops, often at its first step in the second functional, once it is predicted to gain under 4 meV more in the first or 8 meV in the second, and that gain is counted. One that runs out of steps may have up to 50 meV left. The size correction (after Kumagai and Oba) uses a static permittivity of 21.", "Aligned by the mean electrostatic potential, HSE06's valence-band top lies 1.56 eV below r²SCAN's, and its conduction-band bottom 0.79 eV above r²SCAN's, whose gap is 1.62 eV with the supercell's settings. These values leave out spin–orbit coupling, which narrows the ground state's gap by 0.03 eV. HSE06 may make the gap of a non-magnetic compound of Co far too wide, as it does that of pyrite, FeS₂, by over 1 eV, and the limits then too deep. The chemical potentials are bounded by the crystal's competing phases, calculated in our DFT code with r²SCAN at 0 K, and by O₂ at 1000 K and 1 bar, with free energies from CODATA and the NIST-JANAF tables. Any lower form of its own formula is ignored.", "p-type limit: 1.61 eV, counted from the valence-band top into the gap. With the Fermi level there, Ta on Co (2+) costs nothing. This is in the growth that favours p-type doping most, with chemical potentials, counted from the elements at 0 K, of −5.11 eV for Sr, −1.89 eV for Co, −9.60 eV for Ta and −1.10 eV for O, in equilibrium with O₂ gas at 1000 K and 1 bar, solid SrCo₃O₆ (structure by analogy) and solid Sr₅Co₄O₁₂ from the Materials Project. The limit depends on how stable solid SrCo₃O₆ really is, for which only a predicted structure was used.", "In that growth, with the Fermi level at the valence-band top, the formation energies, in the order in which the donors would pin it, are −3.22 eV for Ta on Co (2+), −1.27 eV for the O vacancy (2+), −0.59 eV for interstitial Ta (5+), 0.49 eV for interstitial Ta (4+, spin 1/2), 0.90 eV for Ta on Sr (3+), 1.09 eV for interstitial Co (3+), 0.60 eV for the O vacancy (+, spin 1/2), 2.07 eV for Co on O (3+), 3.37 eV for Sr on O (4+), 2.40 eV for interstitial Co (2+, spin 3/2), 3.03 eV for Ta on Sr (2+, spin 3/2), 4.60 eV for Sr on O (3+, spin 3/2), 1.70 eV for Co on Sr (+, spin 1), 3.69 eV for Co on O (2+, spin 5/2), 7.85 eV for Ta on O (4+, spin 1/2), 4.79 eV for interstitial Sr (2+), 10.01 eV for Ta on O (3+, spin 1), 6.89 eV for Sr on O (2+, spin 2), 6.18 eV for Co on O (+, spin 2) and 12.73 eV for Ta on O (2+, spin 1/2). Ta on Co (2+) has 6 O at 1.95 Å, where Co had 6 O at 1.91 Å.", "n-type limit: 0.79 eV, counted from the conduction-band bottom into the gap. With the Fermi level there, Co on Ta (3−, spin 3/2) costs nothing. This is in the growth that favours n-type doping most, with chemical potentials, counted from the elements at 0 K, of −3.67 eV for Sr, 0.00 eV for Co, −6.08 eV for Ta and −2.48 eV for O, in equilibrium with elemental Co, solid Sr₅Ta₄O₁₅ from the Materials Project and solid Sr₄CoTaO₈ (structure by analogy).", "In that growth, with the Fermi level at the conduction-band bottom, the formation energies, in the order in which the acceptors would pin it, are −2.36 eV for Co on Ta (3−, spin 3/2), −1.18 eV for Co on Ta (2−, spin 2), −1.12 eV for the Ta vacancy (5−), −0.37 eV for the Co vacancy (3−), −0.17 eV for the Sr vacancy (2−), 0.15 eV for the Ta vacancy (4−, spin 1/2), 0.84 eV for Sr on Ta (3−), 2.46 eV for O on Sr (4−), 3.44 eV for O on Ta (5−), 0.73 eV for Co on Ta (−, spin 5/2), 5.50 eV for O on Ta (6−, spin 1/2), 6.45 eV for O on Ta (7−), 4.16 eV for O on Ta (4−, spin 1/2), 3.50 eV for O on Co (3−), 2.45 eV for Sr on Ta (2−, spin 1/2), 2.72 eV for interstitial O (2−), 5.46 eV for O on Ta (3−, spin 1), 3.96 eV for O on Sr (2−), 6.96 eV for O on Ta (2−, spin 3/2), 3.50 eV for interstitial O (−, spin 1/2), 6.25 eV for Co on O (−), 8.36 eV for O on Co (−) and 9.39 eV for O on Ta (−). Where a defect costs more at a greater charge, by these energies it never takes that charge with the Fermi level in the gap. Co on Ta (3−, spin 3/2) has 6 O at 2.01 Å, where Ta had 6 O at 1.97 Å.", "O on Sr (2+), O on Sr (+), O on Co (+), O on Ta (+), Co on O (5+), Co on O (4+) and Ta on O (5+) are left out, since each doesn't hold that charge here, and takes electrons from the valence band or from distant atoms. Interstitial Sr (+), Sr on O (+), Ta on O (+), O on Co (5−), O on Co (4−), Sr on O (2−), Sr on O (−), Co on O (3−), Co on O (2−) and Ta on O (−) are left out, since each doesn't hold that charge here, and gives electrons to the conduction band or to distant atoms. Whether a defect holds a charge was tested only in PBEsol or r²SCAN, so a state that is left out might be held with the Fermi level between r²SCAN's band edge and HSE06's. The n-type limit lies beyond r²SCAN's own band edge, so such a state could pin the Fermi level sooner."]}, "run_times": {"this_property": ["Our DFT code, r²SCAN single point (10 atoms, 5×5×5 k-mesh): 5 s on 4 vCPUs (AMD EPYC).", "Our DFT code, HSE06 single point with band energies (10 atoms, 5×5×5 k-mesh, bands at 1 k-point): 11 s on 16 vCPUs (AMD EPYC).", "Our DFT code, r²SCAN single point with band energies (10 atoms, 6×6×6 k-mesh, bands at 4 k-points): 6 s on 4 vCPUs (AMD EPYC).", "Our DFT code, r²SCAN DFPT Γ-point phonons, permittivity and Born charges with their ground state (10 atoms, 5×5×5 k-mesh, further k-points of its own for the field's response): 27 s on 16 vCPUs (AMD EPYC).", "pydefect, finite-size charge corrections, 192 runs: 2 to 5 s each on 4 vCPUs, summing to 9.2 min.", "Its runs, timed or not, include those on the perfect crystal, and any on an element, but not those behind its hull of competing phases."]}}